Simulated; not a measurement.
{"formula": "Be2SiO4", "space_group": "R-3", "property": "dielectric response", "method": {"name": "r²SCAN perturbation theory, at 0 K", "program": "dft", "known_error": "In our tests against measurements, in r²SCAN, electronic permittivities of main-group and closed-shell compounds were typically 4% too high (65 crystals), and static ones under 20 were 4% off (85, mostly measured at room temperature)."}, "notes": ["The indices and the reflectance, at normal incidence, hold well below the gap and above the vibrations, and the polarisability is by Clausius and Mossotti's relation. A single permittivity is a mean over directions, and the single index and the reflectance follow from the mean electronic permittivity. The principal indices are listed lowest first, and the birefringence is their spread.", "Tensors have x along a and y in the plane of a and b, and a Born tensor is that of the atom at its site's listed position, with a row for each direction of the field. An element's sites are numbered in the structure's order.", "The listed frequencies are harmonic, at Γ and transverse, with each degenerate set given once. Stability away from Γ wasn't calculated.", "The remaining notes are on the crystal's structure and ground state.", "The gap in r²SCAN is typically 20 to 30% too narrow, by our tests."], "structure": {"cell": {"a": 12.465, "c": 8.241}, "sites": [["Be", "18f", 0.0156, 0.21, 0.4156], ["Be", "18f", 0.0174, 0.2117, 0.0844], ["Si", "18f", 0.0159, 0.2115, 0.7499], ["O", "18f", 0, 0.6671, 0.5834], ["O", "18f", 0.0868, 0.2089, 0.5847], ["O", "18f", 0.0881, 0.2095, 0.2498], ["O", "18f", 0.0877, 0.2098, 0.9152]], "relaxed_in": "r²SCAN", "starting_structure": "a measured one from the Crystallography Open Database"}, "values": {"static_permittivity": 5.93, "electronic_permittivity": 2.74, "ionic_permittivity": 3.19, "refractive_index": 1.66, "principal_refractive_indices": [1.651, 1.651, 1.665], "birefringence": 0.014, "reflectance_below_the_gap": 0.061, "electronic_polarisability_Å3_per_formula_unit": 5.4, "static_permittivity_tensor": [[5.88, 0, 0], [0, 5.88, 0], [0, 0, 6.02]], "electronic_permittivity_tensor": [[2.73, 0, 0], [0, 2.73, 0], [0, 0, 2.77]], "born_charges_e": [{"site": "Be1", "mean": 1.93, "tensor": [[1.85, 0.11, -0.11], [0.03, 1.96, 0.03], [0.09, 0.08, 1.97]]}, {"site": "Be2", "mean": 1.92, "tensor": [[1.96, 0.01, 0.12], [0.1, 1.85, -0.04], [-0.09, -0.09, 1.96]]}, {"site": "Si", "mean": 3.21, "tensor": [[3.2, 0.13, -0.02], [0.16, 3.18, 0.02], [0.01, 0.02, 3.25]]}, {"site": "O1", "mean": -1.77, "tensor": [[-1.93, -0.06, -0.01], [-0.11, -2.1, 0.01], [-0.03, -0.02, -1.27]]}, {"site": "O2", "mean": -1.76, "tensor": [[-2.06, 0.02, 0.15], [0.06, -1.15, 0.02], [0.13, -0.02, -2.06]]}, {"site": "O3", "mean": -1.76, "tensor": [[-2.33, 0.06, -0.01], [0.04, -1.15, -0.01], [0, 0, -1.82]]}, {"site": "O4", "mean": -1.77, "tensor": [[-2.08, 0, -0.14], [-0.01, -1.19, -0.02], [-0.14, 0.01, -2.04]]}], "infrared_active_frequencies_cm-1": [229, 238, 242, 270, 295, 297, 318, 349, 359, 372, 421, 429, 441, 475, 521, 547, 558, 577, 592, 645, 681, 683, 693, 698, 719, 722, 728, 742, 753, 783, 799, 801, 900, 904, 927, 938, 977, 1008, 1028, 1031], "permittivity_that_each_adds": [0.0, 0.0, 0.0, 0.0, 0.0, 0.0, 0.0, 0.15, 0.02, 0.01, 0.32, 0.01, 0.0, 0.0, 0.0, 0.0, 0.0, 0.02, 0.19, 0.07, 0.05, 0.01, 0.73, 0.04, 0.21, 0.2, 0.31, 0.02, 0.09, 0.07, 0.01, 0.0, 0.3, 0.05, 0.12, 0.13, 0.05, 0.0, 0.0, 0.0], "other_optical_frequencies_cm-1": [162, 224, 231, 253, 256, 259, 277, 281, 297, 348, 386, 414, 430, 446, 446, 465, 481, 487, 526, 580, 599, 620, 673, 678, 697, 698, 708, 714, 736, 776, 785, 796, 813, 816, 879, 920, 927, 942, 952, 1001, 1014, 1024], "highest_polar_longitudinal_frequency_cm-1": 1122}, "measured": ["The measured refractive index is 1.669, for light polarised along c, by grain immersion in white light, on grains of a natural crystal (Swanson et al., NBS Circular 539, 1959).", "The measured refractive index is 1.653, for light polarised in the basal plane, by grain immersion in white light, on grains of a natural crystal (Swanson et al., NBS Circular 539, 1959).", "An index that is measured with visible or near-infrared light lies above its long-wavelength limit, and the more so the nearer the light is to the gap.", "Measured: refractive index 1.654 (phenacite, at 589 nm, single listed index).", "Measured: size of the birefringence 0.016 (phenakite, single crystal, at 589 nm).", "Measured: static permittivity 6.21 (phenakite).", "Measured: static permittivity 6.21 (phenacite, single crystal, at 1 MHz, average over directions, two-terminal with edge corrections)."], "ground_state": {"method": "r²SCAN", "program": "dft", "energy_above_hull_meV_per_atom": 0, "magnetic_order": "none"}, "notes_on_the_results": {"notes": ["Of the 3.19 that the ions add to the mean permittivity, 0.73 comes from the vibration at 693 cm⁻¹ (kinetic energy 52% Be and 47% O), 0.32 from that at 421 cm⁻¹ (79% O and 11% Si) and 0.31 from that at 728 cm⁻¹ (64% Be and 34% O). The lowest vibration that adds 0.1 or more is at 349 cm⁻¹ (94% O), and adds 0.15. The polar vibrations' mean frequency, weighted by what each adds and taken over inverse squares, is 618 cm⁻¹.", "The lowest optical vibration's kinetic energy is 72% O and 19% Si, and the highest one's 59% O, 30% Si and 12% Be.", "The structure's symmetry forbids piezoelectricity."]}, "run_times": {"this_property": ["r²SCAN DFPT Γ-point phonons, permittivity and Born charges with their ground state (42 atoms, 3×3×3 k-mesh, further k-points of its own for the field's response): 47 s on 16 vCPUs (AMD EPYC)."]}}